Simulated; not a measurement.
{"series": "The size of Cl on a site of N in metals", "what_changes": "the host", "about": "These values are gathered from the members' own records, and the series may have further members that aren't given here. A pair of members is compared in the methods that have both. The methods disagree on it if two put it in opposite orders, each by more than any stated margin, and it's otherwise too close to tell if one is within that margin. Signs are counted likewise. A percentage is null where the mean size is within the margin. Agreement between methods doesn't show that they're right.", "quantities": [{"quantity": "the relaxation volume, in Å³", "methods_and_checks": ["Plane-wave PAW DFT, from supercells' stresses, with each method on its own lattice. On about 4×4×4 k-points the main method (PBEsol, or RPBE in Fe, Co and Ni) missed 63 measured volumes of solutes and vacancies in elemental metals by just over 25% of their mean size on average, with every clear sign right, which narrowly fails a mark that was set beforehand. It was worst in iron and for both vacancies that were checked, whose contractions came out about twice the measured ones. No compound was checked. The series' departures from straight lines depend on the k-mesh, and are unsure."], "members": [{"member": "WC-type TaN", "PBEsol": 8.2, "r²SCAN": 8.7, "RPBE": 9.1}, {"member": "rock-salt TiN", "PBEsol": 11.2, "r²SCAN": 11.9, "RPBE": 12.9}, {"member": "rock-salt ZrN", "PBEsol": 10.7, "r²SCAN": 11.8, "RPBE": 12.6}], "agreement": {"margin": 0.7, "all methods": {"on_each_member's_sign": {"agree": 3, "disagree": 0}, "on_each_pair's_order": {"agree": 2, "disagree": 0, "too_close_to_tell": 1}}, "r²SCAN against PBEsol": {"on_each_member's_sign": {"agree": 3, "disagree": 0}, "on_each_pair's_order": {"agree": 2, "disagree": 0, "too_close_to_tell": 1}, "mean_difference": 0.767, "mean_absolute_difference_as_percent_of_the_mean_size": 7.6, "mean_absolute_difference_in_changes_between_members_as_percent_of_their_mean_size": 20.0}, "RPBE against PBEsol": {"on_each_member's_sign": {"agree": 3, "disagree": 0}, "on_each_pair's_order": {"agree": 2, "disagree": 0, "too_close_to_tell": 1}, "mean_difference": 1.5, "mean_absolute_difference_as_percent_of_the_mean_size": 15.0, "mean_absolute_difference_in_changes_between_members_as_percent_of_their_mean_size": 33.3}}}]}